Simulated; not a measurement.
{"formula": "Pb2CoNpO8", "space_group": "Cmmm", "property": "refractive index and optical absorption", "method": {"name": "r²SCAN by independent particles, moved to HSE06's gap, without excitons, local fields, phonons or spin–orbit coupling", "program": "dft", "known_error": "We have no test on magnets, and in our tests on 54 other crystals with direct gaps over 1.2 eV, it missed the refractive index measured below the gap by 3% on average."}, "notes": ["Spin–orbit coupling, which is left out, splits a partly filled f shell, and may change the gap and this spectrum markedly.", "HSE06 can hold up moments and open a false gap in a compound that is really a metal, as many with one d electron or a mixed valence are.", "The onsets share the error of HSE06's gap. We have no test on such magnets, and in our tests on four magnetic dioxides of actinides HSE06 missed the measured gap by 0.3 eV on average.", "The remaining notes are on the crystal's structure and ground state.", "A partly filled 5f shell has several states in r²SCAN, and a calculation can end in one that is up to 0.1 eV per atom above the lowest, with another gap and another ranking of the magnetic orders.", "The ground state's moments on neptunium are the spins alone, without the orbital moments that spin–orbit coupling brings. The real moments on neptunium, and their order, may be quite different, or they may vanish.", "r²SCAN puts the filled 5f levels of neptunium too high and the empty ones too low, so the real gap may be much wider than r²SCAN's, as it was by 1.5 to 2 eV in our tests of three dioxides.", "r²SCAN can choose the wrong magnetic order, or give one to a crystal that really has none."], "caution": "Some of these results are doubtful; see the notes after them.", "structure": {"cell": {"a": 6.995, "b": 7.077, "c": 6.498}, "sites": [["Pb", "4k", 0, 0, 0.2402], ["Co", "2b", 0.5, 0, 0], ["Np", "2c", 0.5, 0, 0.5], ["O", "4g", 0.2115, 0, 0], ["O", "4h", 0.194, 0, 0.5], ["O", "8n", 0, 0.3148, 0.2608]], "relaxed_in": "r²SCAN", "starting_structure": "a calculated one from the Alexandria database"}, "values": {"refractive_index_at_long_wavelengths": 2.46, "electronic_permittivity": 6.05, "refractive_index_at_589_nm": 2.91, "refractive_index_at_589_nm_by_polarisation": {"along a": 3.2, "along b": 2.77, "along c": 2.74}, "birefringence_at_long_wavelengths": 0.3, "birefringence_at_589_nm": 0.461, "abbe_number": null, "onset_of_direct_absorption_at_1_per_μm_eV": 1.92, "onset_above_band_gap_eV": 0.02, "onset_of_direct_absorption_at_10_per_μm_eV": 2.23, "direct_absorption_at_589_nm_per_μm": 3.2, "efficiency_of_an_ideal_solar_cell_0.5_μm_thick_by_direct_absorption_percent": 24.0}, "ground_state": {"method": "r²SCAN", "program": "dft", "energy_above_hull_meV_per_atom": 117, "magnetic_order": "antiferromagnetic"}, "notes_on_the_results": {"notes": ["Every transition is moved up by 1.41 eV, which makes the least direct gap 1.90 eV, as in HSE06. That is also its band gap.", "The transition across r²SCAN's least direct gap is weak: its Kane energy 2|p|²/m is 0.02 eV, as a mean over polarisations (0.00 along a, 0.00 along b and 0.07 along c). No transition at that point up to 3.0 eV higher has a mean Kane energy of 1 eV.", "Some polarisation reaches 1 per μm at 1.90 eV, and at 2.09 eV all of them do, a spread of 0.18 eV. By axis, it is first reached at 1.98 eV along a, 2.07 eV along b and 1.90 eV along c.", "Up to 9 eV, the mean ε₂, smoothed by 0.1 eV, has 5 peaks, of which the lowest in energy and the most prominent are 2.3 at 2.4 eV, 4.2 at 3.0 eV, 3.9 at 3.7 eV and 5.7 at 5.9 eV.", "Light of 589 nm lies above the direct gap, so the index there is the real part of a complex one, which we haven't tested and which can change fast with the wavelength. The mean index doesn't rise from 656 nm to 486, where it is 2.80 and 2.53, so it has no Abbe number.", "Sunlight (AM1.5G) offers 16.9 mA/cm² above the band gap of 1.90 eV, of which a film 500 nm thick on a mirror, with no reflection at its front, absorbs 16.3. With only the radiative loss of a perfect absorber with that gap, a film's efficiency would be 24.0%. That is as uncertain as the absorption near the edge.", "The shift exceeds the gap that it corrects, so the strength of the absorption near the edge is uncertain. Where that absorption is strong, the index is uncertain too, even at long wavelengths. In a magnet one shift for all transitions is crude, and those within an ion's own shell, which colour many such crystals, are missing. With Pb and Np, spin–orbit coupling could lower the edge by anything from almost nothing to about 1.2 eV, and no value from this spectrum is corrected for that. If p, d or f levels of Pb and Np form a band edge, spin–orbit coupling mixes them, which can brighten a weak or forbidden transition, though not one that parity forbids, and can shrink the spread between polarisations. r²SCAN misplaces the f levels of Np, so the transitions from or to them are unreliable.", "The order of its spins splits polarisations that the given structure makes alike, so the spread of the onsets is unsure, and the birefringence may owe something to that order."]}, "run_times": {"this_property": ["HSE06 single point with band energies, 2 runs (24 atoms, 30 k-points, bands at 8 k-points, spin-polarised): 13 to 15 min each on 16 vCPUs (Intel Xeon).", "PBEsol+U single point, 2 runs (24 atoms, 12 k-points, spin-polarised): 28 to 49 s each on 4 vCPUs (Intel Xeon).", "PBEsol+U search for the lowest filling of the orbitals (24 atoms, 12 k-points, spin-polarised, light settings): 83 s on 4 vCPUs (Intel Xeon).", "r²SCAN single point with independent-particle optics, 2 runs (24 atoms, 128 k-points, spin-polarised): 2.7 min (1 k-point for the optics, 62 empty bands) and 28 min (104 empty bands, k·p interpolation between the k-points) on 16 vCPUs (Intel Xeon).", "Together these used 16 vCPU-hours."]}}